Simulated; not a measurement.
{"formula": "C4H14CdCl2N2O5S", "space_group": "P2_1", "property": "Bader charges", "method": {"name": "r²SCAN+rVV10, with Bader's analysis of the density", "program": "our DFT code", "known_error": "In our tests on over 100 crystals, our DFT code's and VASP's mean charges of an element differed by 0.01 e in the median, and by about 0.3 e at most, in perchlorates, where our DFT code's match a calculation with all the electrons."}, "notes": ["Sites are numbered by element in the order of the structure's list, and are given only where an element's atoms differ by 0.05 e or more.", "A Bader charge is not an oxidation state: in a salt it's usually smaller, and in an alloy it also counts how the atoms share the space.", "Our own script averages the atoms' charges, and gives any maximum of the density on a bond between two like atoms of a non-metal or metalloid to those atoms.", "The remaining notes are on the crystal's structure and ground state.", "The gap in r²SCAN+rVV10 is typically 20 to 30% too narrow, by our tests."], "values": {"mean_charges_e": {"N": -1.14, "H": 0.29, "Cd": 1.3, "C": 0.28, "O": -1.38, "S": 4.05, "Cl": -0.67}, "charges_of_unlike_sites_e": {"H1": 0.5, "H2": 0.08, "H3": 0.11, "H4": 0.51, "H5": 0.06, "H6": 0.12, "H7": 0.63, "H8": 0.6, "H9": 0.12, "H10": 0.51, "H11": 0.06, "H12": 0.53, "H13": 0.1, "H14": 0.12, "O1": -1.24, "O2": -1.42, "O3": -1.41, "O4": -1.42, "O5": -1.43}, "mean_basin_volumes_Å3": {"N": 10.8, "H": 4.3, "Cd": 15.3, "C": 7.7, "O": 17.0, "S": 3.5, "Cl": 30.8}}, "structure": {"cell": {"a": 9.156, "b": 7.364, "c": 9.291, "beta": 115.18}, "sites": [["N", "2a", 0.0345, 0, 0.1652], ["N", "2a", 0.2645, 0.1473, 0.461], ["H", "2a", 0.0776, 0.5065, 0.931], ["H", "2a", 0.062, 0.6108, 0.6862], ["H", "2a", 0.0636, 0.371, 0.6947], ["H", "2a", 0.0865, 0.8771, 0.1562], ["H", "2a", 0.0669, 0.2808, 0.1597], ["H", "2a", 0.1475, 0.9821, 0.5645], ["H", "2a", 0.1362, 0.5478, 0.3531], ["H", "2a", 0.219, 0.551, 0.5381], ["H", "2a", 0.1616, 0.1502, 0.0622], ["H", "2a", 0.2076, 0.2676, 0.4688], ["H", "2a", 0.2385, 0.8658, 0.4561], ["H", "2a", 0.3764, 0.1402, 0.5589], ["H", "2a", 0.3678, 0.0401, 0.3168], ["H", "2a", 0.3621, 0.2801, 0.3214], ["Cd", "2a", 0.5014, 0.905, 0.0077], ["C", "2a", 0.0082, 0.9915, 0.3128], ["C", "2a", 0.137, 0.1582, 0.1668], ["C", "2a", 0.1673, 0.9844, 0.4573], ["C", "2a", 0.2942, 0.1568, 0.3156], ["O", "2a", 0.1348, 0.4903, 0.4479], ["O", "2a", 0.1387, 0.6482, 0.1802], ["O", "2a", 0.2952, 0.4915, 0.0678], ["O", "2a", 0.3294, 0.8173, 0.1191], ["O", "2a", 0.4237, 0.6024, 0.3408], ["S", "2a", 0.3015, 0.6405, 0.1795], ["Cl", "2a", 0.2974, 0.1499, 0.8364], ["Cl", "2a", 0.3822, 0.6636, 0.7777]], "relaxed_in": "r²SCAN+rVV10", "starting_structure": "a measured one from the Crystallography Open Database"}, "ground_state": {"method": "r²SCAN+rVV10", "program": "our DFT code", "energy_above_hull_meV_per_atom": 116, "magnetic_order": "none"}, "run_times": {"this_property": ["Our DFT code, r²SCAN+rVV10 single point with Bader charges (58 atoms, 72 k-points): 44 s on 16 vCPUs (AMD EPYC)."]}}